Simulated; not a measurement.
{"material": "amorphous SiO₂/largely crystalline HfO₂ with an oxide layer of 75% Lu and 25% Ti", "family": "dipole layers between amorphous silica and largely crystalline hafnia", "design": {"dopant": "Lu", "codopant": "Ti", "share": 25}, "added_cations_1e14_per_cm2": {"Lu": 5.44, "Ti": 1.81}, "method": "Learned potentials made this structure. NEP89 quenched the two films, and PET-MAD relaxed them, and then, with every mass set to 25 u, melted the middle of the stack at 5000 K, held it at 3200 K for 4.5 ps, cooled it to 1400 K in 9 ps and then to 100 K, and relaxed it. r²SCAN at 500 eV (PAW, Γ point, dipole correction) then relaxed it for up to 12 steps, towards 0.12 eV/Å. Atoms tagged 0 stayed where the potentials put them, and those tagged 2 moved as one body. The undoped stacks' and crystalline oxides' values were calculated beforehand in the DFT code, with the same PAW files. A threshold shift is the vacuum step of a blank, which is the same stack with a layer of HfO₂, less this stack's.", "check_against_measurements": "This method missed its check: for six elements, differences between mean shifts were 0.32 V off, where 0.25 was allowed and predicting no change gives 0.44. That supports a large change's direction, and not its size. The other quantities are unchecked. No measured shift was compared for Lu. Measured with Ti alone, in other stacks: about +0.25 V for 1 nm of its oxide (Maeng et al., Applied Physics Letters 96, 082905, 2010).", "limits": "There is no silicon channel, gate metal or fixed charge, and the layer was put at the interface by hand. The potentials have no explicit long-range electrostatics. PET-MAD's energies favour large dipoles more than r²SCAN's do, so it probably exaggerates differences between layers. The slab's free faces can set its gap. The melt's height is fixed by an assumed volume for each oxide, which the added thickness mostly repeats.", "note": "This is one small glass. Its step scatters from glass to glass by 0.6 to 1.2 V, depending on the layer, so only the mean of many is a prediction. A state's shares are as the DFT code divides it among the atoms, and another division would give other shares.", "zero_of_the_shifts": "The blank only adds HfO₂ to HfO₂, which should shift nothing, yet its vacuum step lies 0.26 ± 0.05 V from that of the stack with no layer, for an unknown cause. So the zero of these shifts is unsure by about that much, and those from the blank were mostly more negative than the measured ones. This layer's mean shift is negative from the blank and positive from the stack with no layer, so the calculation doesn't show which way it moves a threshold.", "threshold_shift_of_all_cells_V": {"mean": -0.221, "standard_error": 0.071, "cells": 128, "mean_from_the_stack_with_no_layer": 0.044}, "r2SCAN": {"vacuum_step_hafnia_less_silica_eV": -1.822, "slab_gap_eV": 4.071, "highest_filled_state_shares": {"O": 0.92, "Si": 0.01, "Hf": 0.02, "Ti": 0.0, "Lu": 0.05}, "lowest_empty_state_shares": {"O": 0.3, "Si": 0.01, "Hf": 0.26, "Ti": 0.42, "Lu": 0.01}, "threshold_shift_V": 0.906, "largest_force_left_eV_per_angstrom": 0.077, "dopants": {"Lu": {"effective_coordination_number": 5.32, "oxygen_bond_angstrom": 2.227, "share_of_its_oxygens_on_Si": 0.5, "share_of_its_oxygens_on_Hf": 0.5}, "Ti": {"effective_coordination_number": 3.76, "oxygen_bond_angstrom": 1.802, "share_of_its_oxygens_on_Si": 0.5, "share_of_its_oxygens_on_Hf": 0.12}}, "Si_O_Si_bridges": 41, "oxygens_on_one_Si": 14, "O_O_bonds": 0}, "structure_from_the_learned_potentials": {"cell_angstrom": [10.5, 10.5, 30.0], "elements": "O O O O O O O O O O Si O O Si O Si O Si Si Si O O Si O Si Si O O O O O O O O O Si Si Si Si O O O O Si Si Si Si O O O O O O Si O Si Si Si O Si Si O O O Si O O O O O O O O O Hf O O Hf O O O O Hf Hf O Hf Hf O O O O O O O Hf Hf Hf O O O Hf O O O O Hf O O O O O Hf Hf O O O O Hf O O O Hf Hf O O Hf Hf O O O Hf O Hf O O Hf Hf O Hf O Hf O O O Ti Ti O O O Lu Lu O Lu Lu O O O O Lu Lu O O O O O", "tags": "111111010110011001101100110001111110100000001100101011010100010101000000212212122222111121121111122112211112221212222211212122112222211111212211111111111111111111111", "positions_angstrom": [[2.051, 4.644, 12.224], [4.005, 7.311, 13.623], [9.816, 10.164, 11.405], [1.565, 0.467, 10.237], [10.068, 4.597, 11.296], [9.77, 1.346, 14.509], [4.453, 9.65, 7.234], [10.386, 9.288, 16.259], [8.537, 1.467, 6.785], [8.682, 6.751, 11.576], [3.501, 4.249, 11.601], [7.376, 3.233, 5.472], [0.946, 4.693, 7.474], [4.732, 2.841, 13.884], [5.954, 0.202, 11.134], [6.876, 3.673, 9.395], [5.668, 2.308, 6.997], [6.011, 0.308, 12.776], [1.855, 2.009, 10.637], [7.638, 4.477, 6.513], [7.554, 4.685, 10.454], [6.975, 2.128, 9.85], [7.037, 1.801, 6.257], [3.736, 7.984, 9.293], [9.971, 2.837, 15.004], [0.016, 10.322, 10.003], [4.227, 7.091, 6.886], [0.634, 2.072, 7.065], [2.06, 8.692, 7.367], [8.779, 8.394, 13.856], [6.007, 3.15, 14.836], [3.889, 5.488, 10.598], [7.317, 0.75, 13.616], [0.829, 2.355, 11.864], [8.814, 5.847, 14.199], [10.15, 5.696, 7.498], [8.33, 6.998, 13.168], [1.544, 3.213, 7.803], [5.978, 0.838, 9.644], [6.539, 0.26, 5.88], [0.088, 8.867, 9.199], [5.784, 6.479, 8.862], [7.687, 3.846, 8.011], [4.573, 2.698, 8.123], [5.365, 7.749, 12.893], [4.661, 6.823, 10.016], [0.469, 8.68, 7.617], [9.09, 5.178, 6.372], [5.345, 7.527, 11.291], [5.279, 3.87, 9.038], [5.61, 9.302, 13.255], [10.352, 9.984, 6.842], [3.291, 2.7, 11.062], [1.306, 8.88, 16.892], [9.738, 0.863, 8.972], [0.611, 3.907, 12.298], [5.798, 6.813, 7.255], [8.975, 5.503, 10.533], [4.536, 1.378, 9.079], [9.944, 0.983, 7.372], [3.575, 8.362, 7.704], [6.656, 6.825, 13.42], [6.461, 5.6, 6.426], [3.333, 2.884, 14.716], [6.073, 9.755, 7.097], [4.835, 1.353, 13.241], [9.519, 5.755, 8.991], [6.605, 8.215, 6.945], [3.15, 3.108, 7.462], [6.627, 10.364, 8.512], [1.504, 2.949, 9.391], [10.481, 7.232, 7.1], [4.583, 1.35, 22.711], [4.884, 8.216, 18.175], [1.081, 8.071, 24.1], [1.078, 9.325, 22.517], [1.017, 8.048, 18.348], [6.33, 5.486, 23.0], [8.013, 10.373, 18.923], [1.083, 6.599, 22.712], [6.329, 4.112, 24.47], [8.077, 9.327, 22.517], [9.831, 5.488, 23.0], [4.583, 2.819, 24.102], [6.121, 1.416, 17.206], [1.234, 4.121, 20.382], [9.734, 1.071, 18.818], [4.689, 5.525, 18.763], [8.08, 6.602, 22.71], [1.106, 5.44, 18.884], [1.019, 10.497, 18.845], [1.084, 4.074, 22.52], [6.34, 0.02, 20.872], [4.567, 0.267, 18.99], [9.792, 6.465, 18.847], [1.112, 9.072, 20.326], [2.587, 1.296, 19.19], [2.833, 1.672, 24.528], [2.83, 4.113, 24.478], [2.673, 9.784, 16.894], [7.889, 4.098, 20.413], [9.826, 1.673, 24.527], [2.833, 6.923, 24.528], [8.011, 5.334, 18.863], [2.918, 8.031, 20.12], [6.377, 6.753, 18.528], [0.732, 2.461, 19.347], [6.33, 9.363, 24.476], [8.081, 1.355, 22.702], [4.581, 6.602, 22.709], [3.055, 2.908, 20.286], [9.828, 0.237, 23.001], [4.547, 4.341, 20.404], [6.33, 6.921, 24.527], [9.831, 6.923, 24.526], [4.587, 9.326, 22.515], [4.578, 4.074, 22.519], [2.83, 0.237, 23.0], [2.768, 10.498, 20.855], [9.809, 4.954, 20.757], [1.08, 1.35, 22.717], [4.608, 9.134, 20.309], [4.582, 8.071, 24.1], [9.829, 10.422, 20.807], [2.831, 9.364, 24.469], [8.081, 2.821, 24.096], [6.522, 1.254, 19.187], [3.16, 2.217, 17.526], [8.081, 4.079, 22.514], [6.335, 1.67, 24.525], [8.08, 8.072, 24.101], [9.829, 4.115, 24.472], [6.333, 0.234, 23.0], [2.819, 5.345, 20.917], [6.938, 9.822, 16.028], [7.513, 1.289, 15.67], [8.145, 9.023, 20.376], [9.745, 6.463, 16.848], [1.081, 2.823, 24.104], [8.207, 7.886, 18.512], [2.832, 5.485, 23.005], [9.826, 9.364, 24.472], [9.919, 7.838, 20.439], [1.929, 7.529, 16.064], [2.506, 3.296, 16.266], [2.264, 7.837, 14.137], [5.998, 2.982, 20.016], [6.786, 6.555, 16.572], [8.519, 3.388, 15.486], [10.085, 10.055, 13.426], [4.847, 10.004, 16.948], [2.562, 5.05, 16.556], [2.853, 6.652, 18.237], [7.127, 5.006, 15.148], [4.646, 4.044, 12.747], [1.072, 6.649, 13.716], [1.581, 9.369, 13.666], [9.01, 1.305, 17.032], [0.551, 5.64, 15.462], [8.442, 8.26, 16.237], [6.324, 7.986, 20.324], [6.315, 5.323, 20.933], [8.377, 2.332, 19.656], [0.627, 3.247, 16.103], [0.072, 3.874, 13.831]]}, "structure_after_r2SCAN": {"cell_angstrom": [10.5, 10.5, 30.0], "elements": "O O O O O O O O O O Si O O Si O Si O Si Si Si O O Si O Si Si O O O O O O O O O Si Si Si Si O O O O Si Si Si Si O O O O O O Si O Si Si Si O Si Si O O O Si O O O O O O O O O Hf O O Hf O O O O Hf Hf O Hf Hf O O O O O O O Hf Hf Hf O O O Hf O O O O Hf O O O O O Hf Hf O O O O Hf O O O Hf Hf O O Hf Hf O O O Hf O Hf O O Hf Hf O Hf O Hf O O O Ti Ti O O O Lu Lu O Lu Lu O O O O Lu Lu O O O O O", "tags": "111111010110011001101100110001111110100000001100101011010100010101000000212212122222111121121111122112211112221212222211212122112222211111212211111111111111111111111", "positions_angstrom": [[2.049, 4.66, 12.155], [3.945, 7.241, 13.529], [9.822, 10.144, 11.398], [1.57, 0.451, 10.217], [10.047, 4.62, 11.264], [9.77, 1.415, 14.274], [4.453, 9.65, 7.234], [10.19, 9.375, 15.847], [8.537, 1.467, 6.785], [8.637, 6.814, 11.441], [3.486, 4.251, 11.519], [7.376, 3.233, 5.472], [0.946, 4.693, 7.474], [4.625, 2.832, 13.75], [5.892, 0.146, 11.094], [6.876, 3.673, 9.395], [5.668, 2.308, 6.997], [5.916, 0.275, 12.712], [1.854, 1.99, 10.619], [7.638, 4.477, 6.513], [7.541, 4.681, 10.46], [6.965, 2.128, 9.869], [7.037, 1.801, 6.257], [3.736, 7.984, 9.293], [9.866, 2.868, 14.858], [0.016, 10.317, 9.999], [4.227, 7.091, 6.886], [0.634, 2.072, 7.065], [2.06, 8.692, 7.367], [8.623, 8.434, 13.708], [5.89, 3.141, 14.723], [3.861, 5.494, 10.531], [7.228, 0.796, 13.475], [0.82, 2.364, 11.825], [8.76, 5.849, 13.996], [10.15, 5.696, 7.498], [8.265, 7.03, 13.01], [1.544, 3.213, 7.803], [5.978, 0.838, 9.644], [6.539, 0.26, 5.88], [0.088, 8.867, 9.199], [5.784, 6.479, 8.862], [7.687, 3.846, 8.011], [4.573, 2.698, 8.123], [5.299, 7.734, 12.83], [4.648, 6.82, 9.983], [0.469, 8.68, 7.617], [9.09, 5.178, 6.372], [5.334, 7.542, 11.238], [5.279, 3.87, 9.038], [5.512, 9.281, 13.227], [10.352, 9.984, 6.842], [3.29, 2.683, 11.039], [1.075, 9.017, 16.59], [9.738, 0.863, 8.972], [0.611, 3.92, 12.221], [5.798, 6.813, 7.255], [8.954, 5.51, 10.496], [4.536, 1.378, 9.079], [9.944, 0.983, 7.372], [3.575, 8.362, 7.704], [6.599, 6.807, 13.312], [6.461, 5.6, 6.426], [3.186, 2.92, 14.485], [6.073, 9.755, 7.097], [4.73, 1.308, 13.195], [9.519, 5.755, 8.991], [6.605, 8.215, 6.945], [3.15, 3.108, 7.462], [6.627, 10.364, 8.512], [1.504, 2.949, 9.391], [10.481, 7.232, 7.1], [4.276, 1.446, 22.358], [4.582, 8.314, 17.839], [0.774, 8.167, 23.748], [0.771, 9.421, 22.165], [0.728, 8.186, 18.026], [6.023, 5.582, 22.648], [7.726, 10.482, 18.602], [0.776, 6.695, 22.36], [6.022, 4.208, 24.118], [7.77, 9.423, 22.165], [9.524, 5.584, 22.648], [4.276, 2.915, 23.75], [5.849, 1.528, 16.942], [0.938, 4.237, 20.036], [9.456, 1.192, 18.55], [4.398, 5.622, 18.408], [7.773, 6.698, 22.358], [0.816, 5.545, 18.528], [0.722, 10.61, 18.518], [0.777, 4.169, 22.168], [6.036, 0.115, 20.544], [4.278, 0.369, 18.679], [9.496, 6.558, 18.54], [0.824, 9.174, 19.983], [2.298, 1.404, 18.858], [2.526, 1.768, 24.175], [2.523, 4.208, 24.126], [2.395, 9.976, 16.625], [7.575, 4.211, 20.065], [9.519, 1.769, 24.175], [2.526, 7.019, 24.176], [7.713, 5.428, 18.51], [2.62, 8.139, 19.796], [6.074, 6.852, 18.218], [0.448, 2.564, 19.046], [6.023, 9.459, 24.123], [7.774, 1.451, 22.349], [4.274, 6.697, 22.356], [2.753, 3.014, 19.971], [9.521, 0.333, 22.649], [4.241, 4.442, 20.051], [6.022, 7.016, 24.175], [9.524, 7.019, 24.174], [4.28, 9.422, 22.163], [4.271, 4.17, 22.167], [2.523, 0.333, 22.648], [2.466, 10.608, 20.514], [9.508, 5.073, 20.406], [0.773, 1.446, 22.365], [4.305, 9.232, 19.967], [4.275, 8.167, 23.748], [9.525, 10.533, 20.478], [2.524, 9.46, 24.117], [7.774, 2.917, 23.744], [6.234, 1.361, 18.897], [2.991, 2.402, 17.287], [7.774, 4.175, 22.162], [6.028, 1.766, 24.172], [7.773, 8.167, 23.749], [9.522, 4.21, 24.119], [6.026, 0.33, 22.647], [2.523, 5.458, 20.564], [6.671, 9.93, 15.81], [7.266, 1.427, 15.446], [7.849, 9.126, 20.038], [9.474, 6.591, 16.558], [0.774, 2.918, 23.752], [7.916, 7.987, 18.221], [2.525, 5.58, 22.652], [9.519, 9.46, 24.12], [9.633, 7.948, 20.117], [1.764, 7.646, 15.841], [2.3, 3.404, 15.996], [2.199, 7.861, 13.934], [5.708, 3.112, 19.665], [6.548, 6.67, 16.269], [8.382, 3.435, 15.207], [10.108, 10.034, 13.434], [4.583, 10.124, 16.632], [2.344, 5.167, 16.219], [2.572, 6.751, 17.872], [6.991, 5.075, 14.906], [4.665, 4.052, 12.639], [0.903, 6.793, 13.473], [1.671, 9.456, 13.521], [8.792, 1.394, 16.743], [0.302, 5.761, 15.184], [8.153, 8.39, 15.981], [6.02, 8.093, 19.984], [6.004, 5.447, 20.576], [8.074, 2.437, 19.36], [0.43, 3.263, 16.043], [0.079, 3.936, 13.758]]}, "run_times": ["melt and quench of 2 cells with the learned potential PET-MAD, 64 runs (165 atoms): 2,186 to 5,502 s each on 4 vCPUs (AMD EPYC, Intel Xeon).", "r²SCAN relaxation, 128 runs (165 atoms): 105 to 862 s each on 16 vCPUs (AMD EPYC, Intel Xeon).", "HSE06 single point, 4 runs (165 atoms): 472 to 562 s each on 16 vCPUs (AMD EPYC)."]}